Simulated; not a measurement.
{"material": "amorphous Zr₀.₈Ho₀.₂O₁.₉ on 4H-SiC", "family": "amorphous insulators on GaN and silicon carbide", "design": {"channel": "4H-SiC", "host": "Zr", "guest": "Ho", "share": 0.2, "nitrogen": 0}, "what": "one periodic stack of partly crystallised Zr₀.₈Ho₀.₂O₁.₉ and 4H-SiC(0001), with two interfaces", "formula": "Ho6Zr24C120H24O69Si120", "method": "Quenched from the melt with the learned potential PET-MAD, and partly relaxed in r²SCAN (our DFT code) with the channel's inner planes held. The barriers use this stack's line-up, HSE06 edges for the channel, and dielectric-dependent PBE0 edges for the vibrating glass. The channel is two mirrored halves, whose backs are capped with hydrogen and face each other across a gap.", "check_against_measurements": {"summary": "Barriers for holes were compared with 18 photoemission values from three groups, mostly of simple oxides on GaN. A change of insulator within one group's values was 0.63 eV off, against 1.03 eV for predicting no change, but among the metal oxides alone it was hardly better than predicting no change. Barriers for electrons failed the same check (1.6 eV off, no better than no change), and oxynitrides, the interface's own dipole and the other properties are unchecked.", "properties": {"barrier for holes": {"bar": "missed, with an error in a change of 0.63 eV, where 0.5 was allowed and predicting no change gives 1.03", "least_change_taken_as_resolved": "0.65 eV"}}, "failed": {"barrier for electrons": "an error in a change of 1.63 eV, against a bar of 0.50 and 1.60 for predicting no change"}}, "known_limit": "Against 12 measured cases on GaN and SiC, ten of this method's conduction edges were within about 0.8 eV, as often high as low. MgO's was about 3 eV too low, and that of an oxide of Al and Ti 1.5 eV too high. So a change in the barrier for electrons between insulators was no better than predicting none. Where our DFT code holds a lanthanide's 4f shell in the core, it uses pslibrary's PAW files with an added f projector. That projector was set by agreement with VASP, so a repeat in VASP isn't wholly independent.", "caveats": ["The learned potential treated Ho as Y. DFT has Ho with its 4f shell in the core, so the edges leave out any 4f levels.", "By our own rule, a cell is partly crystallised if its cations' strongest Bragg peak is over half a perfect crystal's. Glassy ones have 0.15 to 0.4 of it, and some lie between.", "The hybrid's gaps of these glasses can miss those of real films by about 2 eV either way. Silica's is 9.9 eV against a measured 8.9 (Afanas'ev and Stesmans, 2000), and MgO's barriers on GaN are 2.3 eV for holes and 0.1 for electrons, against a measured 1.2 and 2.8 (Supardan and colleagues, 2019)."], "quench_ps": 13.8, "partly_crystallised": true, "strongest_bragg_peak_of_the_cations": 0.558, "barriers_ev": {"electrons": 0.284, "holes": 2.261}, "r2scan_gap_at_one_k_point_ev": 2.661, "largest_force_left_ev_angstrom": 0.089, "structure_from_learned_potential": {"lattice_angstrom": [[9.228, 5.328, 0.0], [-9.228, 5.328, 0.0], [0.0, 0.0, 43.878]], "sites_fractional": [["Si", 0.9974, 0.4993, 0.6243], ["Si", 0.165, 0.8321, 0.6246], ["Si", 0.9998, 0.9982, 0.6246], ["Si", 0.1642, 0.3347, 0.6243], ["Si", 0.3323, 0.6707, 0.6226], ["Si", 0.333, 0.1669, 0.6247], ["Si", 0.4963, 0.5, 0.6243], ["Si", 0.6622, 0.829, 0.6251], ["Si", 0.4983, 0.9998, 0.6261], ["Si", 0.6623, 0.3314, 0.6263], ["Si", 0.8278, 0.6634, 0.6245], ["Si", 0.832, 0.165, 0.6254], ["C", 0.1637, 0.6666, 0.6098], ["C", 0.3325, 0.9996, 0.6111], ["C", 0.166, 0.1674, 0.6107], ["C", 0.33, 0.5007, 0.61], ["C", 0.5006, 0.8364, 0.6099], ["C", 0.4979, 0.3333, 0.6106], ["C", 0.6628, 0.6653, 0.61], ["C", 0.8315, 0.9972, 0.6113], ["C", 0.6647, 0.1656, 0.6115], ["C", 0.8295, 0.497, 0.6109], ["C", 0.9986, 0.8317, 0.6105], ["C", 0.9973, 0.3319, 0.6104], ["Si", 0.1658, 0.6667, 0.5669], ["Si", 0.3335, 1.0, 0.5675], ["Si", 0.1666, 0.1668, 0.5674], ["Si", 0.3327, 0.5, 0.567], ["Si", 0.5006, 0.8345, 0.5671], ["Si", 0.4999, 0.3334, 0.5675], ["Si", 0.6659, 0.6666, 0.5672], ["Si", 0.8328, 0.9992, 0.5677], ["Si", 0.6662, 0.1664, 0.5679], ["Si", 0.8322, 0.499, 0.5676], ["Si", 0.9998, 0.8331, 0.5674], ["Si", 0.9993, 0.3329, 0.5673], ["C", 0.1667, 0.5, 0.553], ["C", 0.3333, 0.8333, 0.553], ["C", 0.1667, 1.0, 0.553], ["C", 0.3333, 0.3333, 0.553], ["C", 0.5, 0.6667, 0.553], ["C", 0.5, 0.1667, 0.553], ["C", 0.6667, 0.5, 0.553], ["C", 0.8333, 0.8333, 0.553], ["C", 0.6667, 1.0, 0.553], ["C", 0.8333, 0.3333, 0.553], ["C", 0.0, 0.6667, 0.553], ["C", 0.0, 0.1667, 0.553], ["Si", 0.1667, 0.5, 0.5098], ["Si", 0.3333, 0.8333, 0.5098], ["Si", 0.1667, 1.0, 0.5098], ["Si", 0.3333, 0.3333, 0.5098], ["Si", 0.5, 0.6667, 0.5098], ["Si", 0.5, 0.1667, 0.5098], ["Si", 0.6667, 0.5, 0.5098], ["Si", 0.8333, 0.8333, 0.5098], ["Si", 0.6667, 1.0, 0.5098], ["Si", 0.8333, 0.3333, 0.5098], ["Si", 0.0, 0.6667, 0.5098], ["Si", 0.0, 0.1667, 0.5098], ["C", 0.1667, 0.6667, 0.4954], ["C", 0.3333, 0.0, 0.4954], ["C", 0.1667, 0.1667, 0.4954], ["C", 0.3333, 0.5, 0.4954], ["C", 0.5, 0.8333, 0.4954], ["C", 0.5, 0.3333, 0.4954], ["C", 0.6667, 0.6667, 0.4954], ["C", 0.8333, 0.0, 0.4954], ["C", 0.6667, 0.1667, 0.4954], ["C", 0.8333, 0.5, 0.4954], ["C", 0.0, 0.8333, 0.4954], ["C", 0.0, 0.3333, 0.4954], ["Si", 0.1667, 0.6667, 0.4524], ["Si", 0.3333, 0.0, 0.4524], ["Si", 0.1667, 0.1667, 0.4524], ["Si", 0.3333, 0.5, 0.4524], ["Si", 0.5, 0.8333, 0.4524], ["Si", 0.5, 0.3333, 0.4524], ["Si", 0.6667, 0.6667, 0.4524], ["Si", 0.8333, 0.0, 0.4524], ["Si", 0.6667, 0.1667, 0.4524], ["Si", 0.8333, 0.5, 0.4524], ["Si", 0.0, 0.8333, 0.4524], ["Si", 0.0, 0.3333, 0.4524], ["C", 1.0, 0.5, 0.4382], ["C", 0.1667, 0.8333, 0.4382], ["C", 0.0, 0.0, 0.4382], ["C", 0.1667, 0.3333, 0.4382], ["C", 0.3333, 0.6667, 0.4382], ["C", 0.3333, 0.1667, 0.4382], ["C", 0.5, 0.5, 0.4382], ["C", 0.6667, 0.8333, 0.4382], ["C", 0.5, 1.0, 0.4382], ["C", 0.6667, 0.3333, 0.4382], ["C", 0.8333, 0.6667, 0.4382], ["C", 0.8333, 0.1667, 0.4382], ["Si", 1.0, 0.5, 0.395], ["Si", 0.1667, 0.8333, 0.395], ["Si", 0.0, 0.0, 0.395], ["Si", 0.1667, 0.3333, 0.395], ["Si", 0.3333, 0.6667, 0.395], ["Si", 0.3333, 0.1667, 0.395], ["Si", 0.5, 0.5, 0.395], ["Si", 0.6667, 0.8333, 0.395], ["Si", 0.5, 1.0, 0.395], ["Si", 0.6667, 0.3333, 0.395], ["Si", 0.8333, 0.6667, 0.395], ["Si", 0.8333, 0.1667, 0.395], ["C", 0.1667, 0.6667, 0.3807], ["C", 0.3333, 0.0, 0.3807], ["C", 0.1667, 0.1667, 0.3807], ["C", 0.3333, 0.5, 0.3807], ["C", 0.5, 0.8333, 0.3807], ["C", 0.5, 0.3333, 0.3807], ["C", 0.6667, 0.6667, 0.3807], ["C", 0.8333, 0.0, 0.3807], ["C", 0.6667, 0.1667, 0.3807], ["C", 0.8333, 0.5, 0.3807], ["C", 0.0, 0.8333, 0.3807], ["C", 0.0, 0.3333, 0.3807], ["H", 0.1667, 0.6667, 0.3563], ["H", 0.3333, 0.0, 0.3563], ["H", 0.1667, 0.1667, 0.3563], ["H", 0.3333, 0.5, 0.3563], ["H", 0.5, 0.8333, 0.3563], ["H", 0.5, 0.3333, 0.3563], ["H", 0.6667, 0.6667, 0.3563], ["H", 0.8333, 0.0, 0.3563], ["H", 0.6667, 0.1667, 0.3563], ["H", 0.8333, 0.5, 0.3563], ["H", 0.0, 0.8333, 0.3563], ["H", 0.0, 0.3333, 0.3563], ["Si", 0.004, 0.5054, 0.9995], ["Si", 0.1738, 0.8355, 0.9975], ["Si", 0.0032, 0.0024, 0.9998], ["Si", 0.1719, 0.3423, 0.0005], ["Si", 0.3429, 0.673, 0.9997], ["Si", 0.3339, 0.1688, 0.999], ["Si", 0.506, 0.5075, 0.9977], ["Si", 0.6733, 0.8415, 0.0003], ["Si", 0.5074, 0.0048, 0.0002], ["Si", 0.6716, 0.3365, 0.9994], ["Si", 0.8374, 0.6727, 0.0002], ["Si", 0.8391, 0.1717, 0.9995], ["C", 0.1726, 0.6703, 0.0133], ["C", 0.3371, 0.0035, 0.0132], ["C", 0.1698, 0.1716, 0.0138], ["C", 0.3398, 0.5052, 0.014], ["C", 0.5054, 0.8387, 0.0147], ["C", 0.5023, 0.3368, 0.0121], ["C", 0.6703, 0.6716, 0.014], ["C", 0.8391, 0.0056, 0.0144], ["C", 0.6721, 0.1709, 0.0141], ["C", 0.8368, 0.5042, 0.0142], ["C", 0.0071, 0.8372, 0.0132], ["C", 0.0037, 0.3388, 0.014], ["Si", 0.1676, 0.6675, 0.0569], ["Si", 0.3336, 0.0004, 0.0568], ["Si", 0.1673, 0.1675, 0.0571], ["Si", 0.3347, 0.501, 0.0572], ["Si", 0.5007, 0.8341, 0.0575], ["Si", 0.5002, 0.3341, 0.0565], ["Si", 0.6669, 0.6672, 0.0571], ["Si", 0.8343, 0.0009, 0.0573], ["Si", 0.6677, 0.1674, 0.0573], ["Si", 0.8339, 0.5006, 0.0572], ["Si", 0.0015, 0.8339, 0.0569], ["Si", 0.0004, 0.3343, 0.0572], ["C", 0.1667, 0.5, 0.0716], ["C", 0.3333, 0.8333, 0.0716], ["C", 0.1667, 1.0, 0.0716], ["C", 0.3333, 0.3333, 0.0716], ["C", 0.5, 0.6667, 0.0716], ["C", 0.5, 0.1667, 0.0716], ["C", 0.6667, 0.5, 0.0716], ["C", 0.8333, 0.8333, 0.0716], ["C", 0.6667, 1.0, 0.0716], ["C", 0.8333, 0.3333, 0.0716], ["C", 0.0, 0.6667, 0.0716], ["C", 0.0, 0.1667, 0.0716], ["Si", 0.1667, 0.5, 0.1148], ["Si", 0.3333, 0.8333, 0.1148], ["Si", 0.1667, 1.0, 0.1148], ["Si", 0.3333, 0.3333, 0.1148], ["Si", 0.5, 0.6667, 0.1148], ["Si", 0.5, 0.1667, 0.1148], ["Si", 0.6667, 0.5, 0.1148], ["Si", 0.8333, 0.8333, 0.1148], ["Si", 0.6667, 1.0, 0.1148], ["Si", 0.8333, 0.3333, 0.1148], ["Si", 0.0, 0.6667, 0.1148], ["Si", 0.0, 0.1667, 0.1148], ["C", 0.1667, 0.6667, 0.1291], ["C", 0.3333, 0.0, 0.1291], ["C", 0.1667, 0.1667, 0.1291], ["C", 0.3333, 0.5, 0.1291], ["C", 0.5, 0.8333, 0.1291], ["C", 0.5, 0.3333, 0.1291], ["C", 0.6667, 0.6667, 0.1291], ["C", 0.8333, 0.0, 0.1291], ["C", 0.6667, 0.1667, 0.1291], ["C", 0.8333, 0.5, 0.1291], ["C", 0.0, 0.8333, 0.1291], ["C", 0.0, 0.3333, 0.1291], ["Si", 0.1667, 0.6667, 0.1722], ["Si", 0.3333, 0.0, 0.1722], ["Si", 0.1667, 0.1667, 0.1722], ["Si", 0.3333, 0.5, 0.1722], ["Si", 0.5, 0.8333, 0.1722], ["Si", 0.5, 0.3333, 0.1722], ["Si", 0.6667, 0.6667, 0.1722], ["Si", 0.8333, 0.0, 0.1722], ["Si", 0.6667, 0.1667, 0.1722], ["Si", 0.8333, 0.5, 0.1722], ["Si", 0.0, 0.8333, 0.1722], ["Si", 0.0, 0.3333, 0.1722], ["C", 1.0, 0.5, 0.1864], ["C", 0.1667, 0.8333, 0.1864], ["C", 0.0, 0.0, 0.1864], ["C", 0.1667, 0.3333, 0.1864], ["C", 0.3333, 0.6667, 0.1864], ["C", 0.3333, 0.1667, 0.1864], ["C", 0.5, 0.5, 0.1864], ["C", 0.6667, 0.8333, 0.1864], ["C", 0.5, 1.0, 0.1864], ["C", 0.6667, 0.3333, 0.1864], ["C", 0.8333, 0.6667, 0.1864], ["C", 0.8333, 0.1667, 0.1864], ["Si", 1.0, 0.5, 0.2295], ["Si", 0.1667, 0.8333, 0.2295], ["Si", 0.0, 0.0, 0.2295], ["Si", 0.1667, 0.3333, 0.2295], ["Si", 0.3333, 0.6667, 0.2295], ["Si", 0.3333, 0.1667, 0.2295], ["Si", 0.5, 0.5, 0.2295], ["Si", 0.6667, 0.8333, 0.2295], ["Si", 0.5, 1.0, 0.2295], ["Si", 0.6667, 0.3333, 0.2295], ["Si", 0.8333, 0.6667, 0.2295], ["Si", 0.8333, 0.1667, 0.2295], ["C", 0.1667, 0.6667, 0.2439], ["C", 0.3333, 0.0, 0.2439], ["C", 0.1667, 0.1667, 0.2439], ["C", 0.3333, 0.5, 0.2439], ["C", 0.5, 0.8333, 0.2439], ["C", 0.5, 0.3333, 0.2439], ["C", 0.6667, 0.6667, 0.2439], ["C", 0.8333, 0.0, 0.2439], ["C", 0.6667, 0.1667, 0.2439], ["C", 0.8333, 0.5, 0.2439], ["C", 0.0, 0.8333, 0.2439], ["C", 0.0, 0.3333, 0.2439], ["H", 0.1667, 0.6667, 0.2683], ["H", 0.3333, 0.0, 0.2683], ["H", 0.1667, 0.1667, 0.2683], ["H", 0.3333, 0.5, 0.2683], ["H", 0.5, 0.8333, 0.2683], ["H", 0.5, 0.3333, 0.2683], ["H", 0.6667, 0.6667, 0.2683], ["H", 0.8333, 0.0, 0.2683], ["H", 0.6667, 0.1667, 0.2683], ["H", 0.8333, 0.5, 0.2683], ["H", 0.0, 0.8333, 0.2683], ["H", 0.0, 0.3333, 0.2683], ["O", 0.507, 0.5662, 0.7307], ["O", 0.3267, 0.9642, 0.7935], ["Zr", 0.4092, 0.3781, 0.7595], ["O", 0.8452, 0.1757, 0.9622], ["Zr", 0.1217, 0.1525, 0.861], ["O", 0.2462, 0.5798, 0.7087], ["O", 0.3602, 0.6788, 0.9625], ["O", 0.5627, 0.5304, 0.8495], ["O", 0.4996, 0.1591, 0.9049], ["O", 0.3168, 0.1511, 0.8458], ["O", 0.2587, 0.2267, 0.8994], ["O", 0.8484, 0.6885, 0.7343], ["Zr", 0.2145, 0.9725, 0.7565], ["O", 0.4937, 0.9971, 0.6646], ["O", 0.8373, 0.6728, 0.9628], ["Zr", 0.468, 0.1275, 0.8202], ["O", 0.5868, 0.3281, 0.7373], ["Zr", 0.9823, 0.098, 0.7549], ["O", 0.0549, 0.2422, 0.7174], ["Ho", 0.4857, 0.3238, 0.8817], ["O", 0.6482, 0.3242, 0.8432], ["O", 0.989, 0.5755, 0.9035], ["O", 0.1935, 0.8357, 0.9598], ["O", 0.159, 0.3323, 0.6625], ["O", 0.3477, 0.2734, 0.7166], ["O", 0.2455, 0.3884, 0.842], ["O", 0.7112, 0.4649, 0.8989], ["O", 0.8316, 0.1566, 0.6628], ["O", 0.8067, 0.9608, 0.7232], ["Ho", 0.7043, 0.7508, 0.7528], ["O", 0.3405, 0.7037, 0.8358], ["O", 0.923, 0.4288, 0.7287], ["O", 0.5857, 0.5928, 0.7906], ["O", 0.7073, 0.7192, 0.9045], ["O", 0.9863, 0.1332, 0.9046], ["Ho", 0.7521, 0.0415, 0.8182], ["O", 0.3609, 0.0103, 0.7195], ["O", 0.8033, 0.4705, 0.7804], ["O", 0.299, 0.456, 0.786], ["Zr", 0.4546, 0.6277, 0.6917], ["Zr", 0.7326, 0.2783, 0.7548], ["O", 0.1324, 0.764, 0.7233], ["Zr", 0.5501, 0.6992, 0.9334], ["Zr", 0.0902, 0.3857, 0.81], ["O", 0.3158, 0.1558, 0.9603], ["Zr", 0.6914, 0.0013, 0.6929], ["O", 0.3131, 0.8613, 0.9005], ["O", 0.6648, 0.1522, 0.716], ["O", 0.6478, 0.1448, 0.7901], ["O", 0.39, 0.6551, 0.9014], ["Zr", 0.7763, 0.756, 0.8633], ["O", 0.5136, 0.5272, 0.9602], ["Ho", 0.9727, 0.8021, 0.6927], ["O", 0.6832, 0.343, 0.9622], ["O", 0.109, 0.5762, 0.7843], ["O", 0.8269, 0.9446, 0.7828], ["O", 0.6406, 0.8146, 0.8428], ["O", 0.0051, 0.4973, 0.6614], ["O", 0.0147, 0.0008, 0.6623], ["O", 0.1695, 0.8294, 0.6626], ["O", 0.6246, 0.9261, 0.9051], ["O", 0.5008, 0.8269, 0.7111], ["Zr", 0.379, 0.0243, 0.9344], ["O", 0.822, 0.6643, 0.6608], ["O", 0.0196, 0.4882, 0.8392], ["Zr", 0.3101, 0.8184, 0.6952], ["O", 0.8537, 0.6282, 0.8411], ["O", 0.9458, 0.2472, 0.7764], ["O", 0.3316, 0.1669, 0.6627], ["O", 0.0085, 0.008, 0.9624], ["O", 0.9729, 0.9398, 0.8586], ["Zr", 0.7957, 0.1101, 0.9196], ["O", 0.9763, 0.1894, 0.8347], ["Zr", 0.6779, 0.4861, 0.8138], ["Zr", 0.1678, 0.1716, 0.6905], ["O", 0.0566, 0.8027, 0.7807], ["O", 0.675, 0.8528, 0.9632], ["O", 0.6465, 0.8217, 0.6631], ["O", 0.5148, 0.0122, 0.9626], ["Zr", 0.4237, 0.571, 0.8253], ["O", 0.4914, 0.3082, 0.7935], ["O", 0.8171, 0.2639, 0.8926], ["O", 0.1748, 0.3485, 0.9627], ["O", 0.0026, 0.514, 0.9618], ["Zr", 0.8246, 0.5145, 0.9381], ["O", 0.3401, 0.6894, 0.6596], ["O", 0.6404, 0.3173, 0.6633], ["O", 0.0807, 0.0029, 0.7223], ["Ho", 0.1436, 0.7243, 0.8197], ["Zr", 0.8562, 0.4419, 0.8705], ["Zr", 0.0556, 0.4171, 0.6969], ["O", 0.5426, 0.0147, 0.8443], ["Zr", 0.9806, 0.6171, 0.7546], ["O", 0.4839, 0.5068, 0.6613], ["Zr", 0.5064, 0.2106, 0.6983], ["Zr", 0.4632, 0.8429, 0.8741], ["O", 0.1935, 0.15, 0.7699], ["Zr", 0.1408, 0.1813, 0.9383], ["Ho", 0.1972, 0.6559, 0.9289]]}, "structure_after_r2scan": {"lattice_angstrom": [[9.228, 5.328, 0.0], [-9.228, 5.328, 0.0], [0.0, 0.0, 43.878]], "sites_fractional": [["Si", 0.996, 0.4974, 0.6244], ["Si", 0.1625, 0.8298, 0.6243], ["Si", 0.9975, 0.9944, 0.6247], ["Si", 0.1621, 0.3299, 0.6244], ["Si", 0.3297, 0.6675, 0.6232], ["Si", 0.3315, 0.1648, 0.625], ["Si", 0.4947, 0.4985, 0.6249], ["Si", 0.6614, 0.8282, 0.6246], ["Si", 0.4961, 0.9974, 0.626], ["Si", 0.6609, 0.3294, 0.6266], ["Si", 0.8254, 0.6607, 0.6245], ["Si", 0.8308, 0.1634, 0.6261], ["C", 0.1624, 0.6646, 0.6099], ["C", 0.3309, 0.998, 0.6111], ["C", 0.1644, 0.1639, 0.6108], ["C", 0.328, 0.4981, 0.6105], ["C", 0.4978, 0.8335, 0.6101], ["C", 0.4967, 0.3319, 0.6111], ["C", 0.6611, 0.6634, 0.61], ["C", 0.8309, 0.9968, 0.6114], ["C", 0.6638, 0.1637, 0.6119], ["C", 0.8281, 0.4948, 0.611], ["C", 0.9962, 0.8289, 0.6103], ["C", 0.996, 0.3298, 0.6107], ["Si", 0.1656, 0.6663, 0.567], ["Si", 0.3332, 0.9997, 0.5675], ["Si", 0.1664, 0.1662, 0.5674], ["Si", 0.3323, 0.4996, 0.5673], ["Si", 0.4999, 0.8339, 0.5672], ["Si", 0.4997, 0.3333, 0.5677], ["Si", 0.6655, 0.666, 0.5673], ["Si", 0.8329, 0.9994, 0.5677], ["Si", 0.6662, 0.1661, 0.568], ["Si", 0.8319, 0.4985, 0.5677], ["Si", 0.9993, 0.8324, 0.5673], ["Si", 0.999, 0.3324, 0.5674], ["C", 0.1667, 0.5, 0.553], ["C", 0.3333, 0.8333, 0.553], ["C", 0.1667, 1.0, 0.553], ["C", 0.3333, 0.3333, 0.553], ["C", 0.5, 0.6667, 0.553], ["C", 0.5, 0.1667, 0.553], ["C", 0.6667, 0.5, 0.553], ["C", 0.8333, 0.8333, 0.553], ["C", 0.6667, 1.0, 0.553], ["C", 0.8333, 0.3333, 0.553], ["C", 0.0, 0.6667, 0.553], ["C", 0.0, 0.1667, 0.553], ["Si", 0.1667, 0.5, 0.5098], ["Si", 0.3333, 0.8333, 0.5098], ["Si", 0.1667, 1.0, 0.5098], ["Si", 0.3333, 0.3333, 0.5098], ["Si", 0.5, 0.6667, 0.5098], ["Si", 0.5, 0.1667, 0.5098], ["Si", 0.6667, 0.5, 0.5098], ["Si", 0.8333, 0.8333, 0.5098], ["Si", 0.6667, 1.0, 0.5098], ["Si", 0.8333, 0.3333, 0.5098], ["Si", 0.0, 0.6667, 0.5098], ["Si", 0.0, 0.1667, 0.5098], ["C", 0.1667, 0.6667, 0.4954], ["C", 0.3333, 0.0, 0.4954], ["C", 0.1667, 0.1667, 0.4954], ["C", 0.3333, 0.5, 0.4954], ["C", 0.5, 0.8333, 0.4954], ["C", 0.5, 0.3333, 0.4954], ["C", 0.6667, 0.6667, 0.4954], ["C", 0.8333, 0.0, 0.4954], ["C", 0.6667, 0.1667, 0.4954], ["C", 0.8333, 0.5, 0.4954], ["C", 0.0, 0.8333, 0.4954], ["C", 0.0, 0.3333, 0.4954], ["Si", 0.1667, 0.6667, 0.4524], ["Si", 0.3333, 0.0, 0.4524], ["Si", 0.1667, 0.1667, 0.4524], ["Si", 0.3333, 0.5, 0.4524], ["Si", 0.5, 0.8333, 0.4524], ["Si", 0.5, 0.3333, 0.4524], ["Si", 0.6667, 0.6667, 0.4524], ["Si", 0.8333, 0.0, 0.4524], ["Si", 0.6667, 0.1667, 0.4524], ["Si", 0.8333, 0.5, 0.4524], ["Si", 0.0, 0.8333, 0.4524], ["Si", 0.0, 0.3333, 0.4524], ["C", 1.0, 0.5, 0.4382], ["C", 0.1667, 0.8333, 0.4382], ["C", 0.0, 0.0, 0.4382], ["C", 0.1667, 0.3333, 0.4382], ["C", 0.3333, 0.6667, 0.4382], ["C", 0.3333, 0.1667, 0.4382], ["C", 0.5, 0.5, 0.4382], ["C", 0.6667, 0.8333, 0.4382], ["C", 0.5, 1.0, 0.4382], ["C", 0.6667, 0.3333, 0.4382], ["C", 0.8333, 0.6667, 0.4382], ["C", 0.8333, 0.1667, 0.4382], ["Si", 1.0, 0.5, 0.395], ["Si", 0.1667, 0.8333, 0.395], ["Si", 0.0, 0.0, 0.395], ["Si", 0.1667, 0.3333, 0.395], ["Si", 0.3333, 0.6667, 0.395], ["Si", 0.3333, 0.1667, 0.395], ["Si", 0.5, 0.5, 0.395], ["Si", 0.6667, 0.8333, 0.395], ["Si", 0.5, 1.0, 0.395], ["Si", 0.6667, 0.3333, 0.395], ["Si", 0.8333, 0.6667, 0.395], ["Si", 0.8333, 0.1667, 0.395], ["C", 0.1667, 0.6667, 0.3807], ["C", 0.3333, 0.0, 0.3807], ["C", 0.1667, 0.1667, 0.3807], ["C", 0.3333, 0.5, 0.3807], ["C", 0.5, 0.8333, 0.3807], ["C", 0.5, 0.3333, 0.3807], ["C", 0.6667, 0.6667, 0.3807], ["C", 0.8333, 0.0, 0.3807], ["C", 0.6667, 0.1667, 0.3807], ["C", 0.8333, 0.5, 0.3807], ["C", 0.0, 0.8333, 0.3807], ["C", 0.0, 0.3333, 0.3807], ["H", 0.1667, 0.6667, 0.3563], ["H", 0.3333, 0.0, 0.3563], ["H", 0.1667, 0.1667, 0.3563], ["H", 0.3333, 0.5, 0.3563], ["H", 0.5, 0.8333, 0.3563], ["H", 0.5, 0.3333, 0.3563], ["H", 0.6667, 0.6667, 0.3563], ["H", 0.8333, 0.0, 0.3563], ["H", 0.6667, 0.1667, 0.3563], ["H", 0.8333, 0.5, 0.3563], ["H", 0.0, 0.8333, 0.3563], ["H", 0.0, 0.3333, 0.3563], ["Si", 0.0019, 0.5027, 0.9998], ["Si", 0.172, 0.8323, 0.9977], ["Si", 0.0015, 0.9999, 0.0], ["Si", 0.1703, 0.3393, 0.0004], ["Si", 0.341, 0.6699, 1.0], ["Si", 0.3327, 0.1657, 0.9992], ["Si", 0.5042, 0.5042, 0.9984], ["Si", 0.6715, 0.8385, 0.0002], ["Si", 0.5057, 0.0025, 0.0003], ["Si", 0.6703, 0.3345, 0.9999], ["Si", 0.8357, 0.6694, 0.0001], ["Si", 0.8371, 0.1688, 0.9996], ["C", 0.1711, 0.6676, 0.0135], ["C", 0.3358, 0.0009, 0.0133], ["C", 0.1687, 0.1693, 0.0138], ["C", 0.3379, 0.5024, 0.0142], ["C", 0.5042, 0.8365, 0.0146], ["C", 0.501, 0.3341, 0.0124], ["C", 0.6694, 0.6696, 0.014], ["C", 0.8373, 0.0028, 0.0143], ["C", 0.6707, 0.1688, 0.0142], ["C", 0.8355, 0.5021, 0.0145], ["C", 0.0054, 0.8346, 0.0131], ["C", 0.0023, 0.3362, 0.0139], ["Si", 0.1674, 0.6669, 0.0569], ["Si", 0.3333, 0.9998, 0.0569], ["Si", 0.1671, 0.1671, 0.0571], ["Si", 0.3343, 0.5004, 0.0572], ["Si", 0.5006, 0.8338, 0.0574], ["Si", 0.4998, 0.3335, 0.0566], ["Si", 0.6668, 0.667, 0.0571], ["Si", 0.8338, 0.0004, 0.0573], ["Si", 0.6675, 0.1669, 0.0572], ["Si", 0.8337, 0.5003, 0.0573], ["Si", 0.0012, 0.8334, 0.0568], ["Si", 0.0001, 0.3338, 0.0571], ["C", 0.1667, 0.5, 0.0716], ["C", 0.3333, 0.8333, 0.0716], ["C", 0.1667, 1.0, 0.0716], ["C", 0.3333, 0.3333, 0.0716], ["C", 0.5, 0.6667, 0.0716], ["C", 0.5, 0.1667, 0.0716], ["C", 0.6667, 0.5, 0.0716], ["C", 0.8333, 0.8333, 0.0716], ["C", 0.6667, 1.0, 0.0716], ["C", 0.8333, 0.3333, 0.0716], ["C", 0.0, 0.6667, 0.0716], ["C", 0.0, 0.1667, 0.0716], ["Si", 0.1667, 0.5, 0.1148], ["Si", 0.3333, 0.8333, 0.1148], ["Si", 0.1667, 1.0, 0.1148], ["Si", 0.3333, 0.3333, 0.1148], ["Si", 0.5, 0.6667, 0.1148], ["Si", 0.5, 0.1667, 0.1148], ["Si", 0.6667, 0.5, 0.1148], ["Si", 0.8333, 0.8333, 0.1148], ["Si", 0.6667, 1.0, 0.1148], ["Si", 0.8333, 0.3333, 0.1148], ["Si", 0.0, 0.6667, 0.1148], ["Si", 0.0, 0.1667, 0.1148], ["C", 0.1667, 0.6667, 0.1291], ["C", 0.3333, 0.0, 0.1291], ["C", 0.1667, 0.1667, 0.1291], ["C", 0.3333, 0.5, 0.1291], ["C", 0.5, 0.8333, 0.1291], ["C", 0.5, 0.3333, 0.1291], ["C", 0.6667, 0.6667, 0.1291], ["C", 0.8333, 0.0, 0.1291], ["C", 0.6667, 0.1667, 0.1291], ["C", 0.8333, 0.5, 0.1291], ["C", 0.0, 0.8333, 0.1291], ["C", 0.0, 0.3333, 0.1291], ["Si", 0.1667, 0.6667, 0.1722], ["Si", 0.3333, 0.0, 0.1722], ["Si", 0.1667, 0.1667, 0.1722], ["Si", 0.3333, 0.5, 0.1722], ["Si", 0.5, 0.8333, 0.1722], ["Si", 0.5, 0.3333, 0.1722], ["Si", 0.6667, 0.6667, 0.1722], ["Si", 0.8333, 0.0, 0.1722], ["Si", 0.6667, 0.1667, 0.1722], ["Si", 0.8333, 0.5, 0.1722], ["Si", 0.0, 0.8333, 0.1722], ["Si", 0.0, 0.3333, 0.1722], ["C", 1.0, 0.5, 0.1864], ["C", 0.1667, 0.8333, 0.1864], ["C", 0.0, 0.0, 0.1864], ["C", 0.1667, 0.3333, 0.1864], ["C", 0.3333, 0.6667, 0.1864], ["C", 0.3333, 0.1667, 0.1864], ["C", 0.5, 0.5, 0.1864], ["C", 0.6667, 0.8333, 0.1864], ["C", 0.5, 1.0, 0.1864], ["C", 0.6667, 0.3333, 0.1864], ["C", 0.8333, 0.6667, 0.1864], ["C", 0.8333, 0.1667, 0.1864], ["Si", 1.0, 0.5, 0.2295], ["Si", 0.1667, 0.8333, 0.2295], ["Si", 0.0, 0.0, 0.2295], ["Si", 0.1667, 0.3333, 0.2295], ["Si", 0.3333, 0.6667, 0.2295], ["Si", 0.3333, 0.1667, 0.2295], ["Si", 0.5, 0.5, 0.2295], ["Si", 0.6667, 0.8333, 0.2295], ["Si", 0.5, 1.0, 0.2295], ["Si", 0.6667, 0.3333, 0.2295], ["Si", 0.8333, 0.6667, 0.2295], ["Si", 0.8333, 0.1667, 0.2295], ["C", 0.1667, 0.6667, 0.2439], ["C", 0.3333, 0.0, 0.2439], ["C", 0.1667, 0.1667, 0.2439], ["C", 0.3333, 0.5, 0.2439], ["C", 0.5, 0.8333, 0.2439], ["C", 0.5, 0.3333, 0.2439], ["C", 0.6667, 0.6667, 0.2439], ["C", 0.8333, 0.0, 0.2439], ["C", 0.6667, 0.1667, 0.2439], ["C", 0.8333, 0.5, 0.2439], ["C", 0.0, 0.8333, 0.2439], ["C", 0.0, 0.3333, 0.2439], ["H", 0.1667, 0.6667, 0.2683], ["H", 0.3333, 0.0, 0.2683], ["H", 0.1667, 0.1667, 0.2683], ["H", 0.3333, 0.5, 0.2683], ["H", 0.5, 0.8333, 0.2683], ["H", 0.5, 0.3333, 0.2683], ["H", 0.6667, 0.6667, 0.2683], ["H", 0.8333, 0.0, 0.2683], ["H", 0.6667, 0.1667, 0.2683], ["H", 0.8333, 0.5, 0.2683], ["H", 0.0, 0.8333, 0.2683], ["H", 0.0, 0.3333, 0.2683], ["O", 0.5039, 0.5577, 0.7317], ["O", 0.316, 0.9419, 0.7938], ["Zr", 0.4153, 0.3727, 0.7592], ["O", 0.8421, 0.1702, 0.9622], ["Zr", 0.1118, 0.1307, 0.8615], ["O", 0.2253, 0.5308, 0.7086], ["O", 0.3569, 0.6737, 0.9626], ["O", 0.5548, 0.51, 0.8492], ["O", 0.494, 0.1446, 0.9047], ["O", 0.3101, 0.131, 0.8463], ["O", 0.2543, 0.2094, 0.8994], ["O", 0.8478, 0.671, 0.7337], ["Zr", 0.2014, 0.9507, 0.7573], ["O", 0.4894, 0.9938, 0.6648], ["O", 0.8347, 0.6657, 0.9627], ["Zr", 0.4581, 0.1056, 0.8201], ["O", 0.5841, 0.3189, 0.7371], ["Zr", 0.9685, 0.0746, 0.7549], ["O", 0.0327, 0.2124, 0.7166], ["Ho", 0.4784, 0.3053, 0.8809], ["O", 0.6392, 0.3026, 0.8436], ["O", 0.9829, 0.5525, 0.9033], ["O", 0.1907, 0.8286, 0.96], ["O", 0.1527, 0.3176, 0.6625], ["O", 0.3369, 0.2617, 0.7185], ["O", 0.2365, 0.3696, 0.8423], ["O", 0.7045, 0.4456, 0.8984], ["O", 0.8318, 0.158, 0.6641], ["O", 0.7905, 0.9339, 0.7234], ["Ho", 0.7035, 0.7308, 0.7526], ["O", 0.3287, 0.681, 0.8361], ["O", 0.9116, 0.4053, 0.7287], ["O", 0.5816, 0.5708, 0.7902], ["O", 0.6984, 0.6969, 0.9051], ["O", 0.9827, 0.1192, 0.9051], ["Ho", 0.7418, 0.0197, 0.8182], ["O", 0.3531, 0.0038, 0.7195], ["O", 0.7999, 0.4522, 0.7806], ["O", 0.2931, 0.4337, 0.7864], ["Zr", 0.4287, 0.6035, 0.6933], ["Zr", 0.7241, 0.2588, 0.7551], ["O", 0.1304, 0.7479, 0.7231], ["Zr", 0.544, 0.6887, 0.9338], ["Zr", 0.0804, 0.3621, 0.8098], ["O", 0.3134, 0.1488, 0.9607], ["Zr", 0.6852, 0.986, 0.6928], ["O", 0.3076, 0.8456, 0.9013], ["O", 0.6532, 0.1345, 0.7164], ["O", 0.6401, 0.1244, 0.7905], ["O", 0.38, 0.6368, 0.9021], ["Zr", 0.7662, 0.7333, 0.8636], ["O", 0.5103, 0.5209, 0.961], ["Ho", 0.9693, 0.7883, 0.6923], ["O", 0.681, 0.3407, 0.9626], ["O", 0.1027, 0.5531, 0.7841], ["O", 0.8116, 0.9214, 0.7832], ["O", 0.631, 0.7945, 0.8437], ["O", 0.0015, 0.4943, 0.6616], ["O", 0.01, 0.9904, 0.6625], ["O", 0.1643, 0.8264, 0.6623], ["O", 0.616, 0.9059, 0.9053], ["O", 0.4852, 0.8102, 0.7104], ["Zr", 0.3726, 0.013, 0.9345], ["O", 0.817, 0.6577, 0.6609], ["O", 0.007, 0.4626, 0.8386], ["Zr", 0.3083, 0.8211, 0.6941], ["O", 0.8458, 0.6073, 0.8413], ["O", 0.9322, 0.2241, 0.7768], ["O", 0.3292, 0.1628, 0.6632], ["O", 0.0056, 0.0049, 0.9626], ["O", 0.9625, 0.9187, 0.8601], ["Zr", 0.7894, 0.0876, 0.9209], ["O", 0.9661, 0.166, 0.8349], ["Zr", 0.6724, 0.4647, 0.8139], ["Zr", 0.16, 0.1568, 0.6908], ["O", 0.0467, 0.7754, 0.7812], ["O", 0.6725, 0.8474, 0.9629], ["O", 0.6502, 0.826, 0.6621], ["O", 0.5117, 0.0084, 0.9627], ["Zr", 0.4141, 0.5498, 0.8254], ["O", 0.4848, 0.2874, 0.7933], ["O", 0.8064, 0.2372, 0.893], ["O", 0.1729, 0.3432, 0.9626], ["O", 0.9993, 0.5114, 0.9622], ["Zr", 0.82, 0.5069, 0.9378], ["O", 0.3327, 0.6827, 0.6605], ["O", 0.6391, 0.3136, 0.6638], ["O", 0.0729, 0.9855, 0.7222], ["Ho", 0.1302, 0.6959, 0.8194], ["Zr", 0.8468, 0.4155, 0.8711], ["Zr", 0.0298, 0.3837, 0.6946], ["O", 0.532, 0.9927, 0.8442], ["Zr", 0.9768, 0.5958, 0.7534], ["O", 0.4789, 0.502, 0.662], ["Zr", 0.5032, 0.2036, 0.6979], ["Zr", 0.4537, 0.8227, 0.8742], ["O", 0.1619, 0.1087, 0.7729], ["Zr", 0.1405, 0.1755, 0.9385], ["Ho", 0.1913, 0.6448, 0.9295]]}, "definitions": "The barrier for holes is the channel's valence edge less the insulator's, and that for electrons is the insulator's conduction edge less the channel's. By our own rule, the glass's valence edge passes over one filled level for every 20 anions, which in oxides usually puts it 0.2 to 0.7 eV under the highest, and with nitrogen can put it further. Its conduction edge passes over up to as many empty levels that are spread over fewer than ten atoms.", "run_times": ["r²SCAN and HSE06 on the channel's crystal in our DFT code (8 atoms): 8 s on 16 vCPUs (Intel Xeon).", "melt, quench and vibrations of the glass with PET-MAD, 6 runs (87 atoms): 1,401 to 1,498 s each on 4 vCPUs (AMD EPYC).", "r²SCAN relaxation of the glass in our DFT code, 6 runs (87 atoms): 111 to 267 s each on 16 vCPUs (AMD EPYC, Intel Xeon).", "levels of the glass in our DFT code, once with HSE06 and twice with dielectric-dependent PBE0, 6 runs (87 atoms): 180 to 390 s each on 16 vCPUs (AMD EPYC, Intel Xeon).", "melt and quench of the insulator on the channel with PET-MAD, 10 runs (267 atoms): 757 to 2,320 s each on 16 vCPUs (AMD EPYC, Intel Xeon).", "r²SCAN relaxation of the stack in our DFT code, 10 runs (363 atoms): 226 to 630 s each on 16 vCPUs (AMD EPYC, Intel Xeon)."]}